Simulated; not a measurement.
{"formula": "Ti2CoNi", "space_group": "Amm2", "property": "magnetic ordering temperature, exchange couplings and magnons", "method": {"name": "r²SCAN linear response, with a classical Monte Carlo", "program": "The DFT code and UppASD 6.0.2"}, "notes": ["The spins are turned slightly, with all the electrons free to relax, and the energy is mapped on E = −Σ J e·e over pairs of unit vectors, so a positive J favours parallel spins.", "The model leaves out anisotropy, which can hold a collinear order against a small gain.", "The Curie–Weiss temperature is much rougher than an ordering temperature, and can have the wrong sign where couplings compete.", "A coupling's neighbours are the number of such pairs that an atom of its first site has, on average.", "The remaining notes are on the crystal's structure and ground state.", "r²SCAN puts the magnetic metals Cr, Fe and Co too low in energy beside many of their compounds, so one that has been made can seem unstable, most of all where that element is among its competing phases."], "caution": "Some of these results are doubtful; see the notes after them.", "structure": {"cell": {"a": 4.011, "b": 2.886, "c": 9.204}, "sites": [["Ti", "2a", 0, 0, 0], ["Ti", "2b", 0.5, 0, 0.2854], ["Co", "2a", 0, 0, 0.7314], ["Ni", "2b", 0.5, 0, 0.5568]], "relaxed_in": "r²SCAN", "starting_structure": "a guess, made by putting other elements into another crystal's structure, and relaxing or resizing it with learned potentials"}, "values": {"neel_temperature_K": null, "mean_field_temperature_K": null, "curie_weiss_temperature_K": 87, "model_keeps_the_order": false, "magnon_bandwidth_meV": null, "mean_spins_by_hirshfeld_partitioning_μB": {"Co": 0.55}, "chief_couplings": [{"pair": "Co–Co", "distance_Å": 2.89, "neighbours": 2, "spins": "parallel", "J_meV": 7.83}, {"pair": "Co–Co", "distance_Å": 4.01, "neighbours": 2, "spins": "opposed", "J_meV": 2.11}, {"pair": "Co–Co", "distance_Å": 4.94, "neighbours": 4, "spins": "opposed", "J_meV": -0.83}, {"pair": "Co–Co", "distance_Å": 5.77, "neighbours": 2, "spins": "parallel", "J_meV": 3.6}, {"pair": "Co–Co", "distance_Å": 6.32, "neighbours": 4, "spins": "opposed", "J_meV": -0.33}, {"pair": "Co–Co", "distance_Å": 7.03, "neighbours": 4, "spins": "opposed", "J_meV": -0.26}, {"pair": "Co–Co", "distance_Å": 8.66, "neighbours": 2, "spins": "parallel", "J_meV": 0.69}]}, "ground_state": {"method": "r²SCAN", "program": "dft", "energy_above_hull_meV_per_atom": 85, "magnetic_order": "antiferromagnetic"}, "notes_on_the_results": {"notes": ["In this calculation it is a metal. The spins of Co are given the atoms' own moments, by Hirshfeld's partitioning, since the DFT code's figure for the moment that turns with each is much smaller, or of the other sign. The magnons depend on that choice, and are rough.", "All of one atom's couplings add up to: Co +26.8 meV. In such a sum each counts as positive where it favours this order. The model fades them out between 12 and 24 Å, and each sum is of the faded ones, though the chief couplings are given whole. In the model, parallel spins lie 2.2 meV per spin above this order, with the structure held.", "Cooled in UppASD, the model ends in a spiral or canted state, 0.35 meV per spin below this order. That gain is 2.5% of the cooled state's energy. In that state the Co–Co pairs at 6.32 Å that are opposed in this order have a mean cosine of −0.50, and the Co–Co pairs at 12.55 Å that are parallel in this order have a mean cosine of −0.50.", "In a classical Monte Carlo (UppASD) the cooled state orders at 52 K, against 106 K in mean field. Since that state isn't the collinear order that was calculated, neither of its temperatures is given as a value. Moments this small change their size as they turn, which the model leaves out, so the temperatures may be wrong by a factor of two or more.", "The response is on a k-mesh of 1,029 points, with a smearing of 0.1 eV.", "A metal's distant couplings converge slowly. In our test on 142 metals of up to 16 atoms, by the force theorem, a k-mesh 1.5 times as fine, with the couplings faded out by 36 Å, changed the mean-field temperature by a median 1%. It changed those stiffnesses and magnon speeds that we would give as values by a median 3%, and one in ten by over 14%, and it reversed the order's stability against small turns in 9 of the metals.", "The remaining notes are on the crystal's structure and ground state.", "Another structure of this formula, one from the Materials Project in space group P4/mmm, lies 46 meV per atom below the crystal.", "DFT often gives a metal weak moments that the real one lacks, so this one's may not be real."]}, "run_times": {"this_property": ["r²SCAN single point (8 atoms, 160 k-points, spin-polarised, light settings): 16 s on 4 vCPUs (AMD EPYC).", "r²SCAN single point with exchange couplings (8 atoms, 1,029 k-points, spin-polarised): 5.9 min on 16 vCPUs (Intel Xeon).", "UppASD, classical Heisenberg Monte Carlo temperature scan with the model's ground state (2 spins and 1,082 couplings per cell, supercells of some thousands of spins): 9.8 min on 2 vCPUs (AMD EPYC).", "Together these used 1.9 vCPU-hours."]}}